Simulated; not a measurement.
{"property": "binding energies and charge levels of a defect pair", "host": "rock-salt MgO", "formula": "MgO", "space_group": "Fm-3m", "defect": "N on a site of O next to a vacancy of O", "symbol": "N_O–v_O", "method": "The defects' values and the gaps are calculated by DFT, and not measured. The main ones are the hybrid HSE06's, with PBE0's and r²SCAN's beside them where those were obtained. The program is the DFT code, a plane-wave PAW code, at 420 eV, with one mean-value k-point in each supercell. In every functional the cell is held at r²SCAN's lattice, and the host's sites and the distances between them are r²SCAN's. At each charge r²SCAN relaxed many starts in the small cell (sites, bonds made or broken, spins and random moves), and the best of those in the main cell. HSE06 then relaxed the best few at the charges that might be stable, with further starts where a carrier might settle on one atom. PBE0, whose gap is wider, relaxed HSE06's lowest states again. Charged cells have Kumagai and Oba's correction (Phys. Rev. B 89, 195205), by our own code, with the static permittivity. Band edges are the perfect crystal's in the same functional, a hybrid's from a coarse mesh plus r²SCAN's change to a fine one, and they aren't shifted to the measured gap. As a check of the size, r²SCAN's lowest structures were relaxed again in the large cell. There is no spin–orbit coupling, dispersion term or vibrational energy. Each run's spin is collinear and fixed. Open shells with no net spin were tried only on dangling bonds in a covalent crystal, or where some moments had turned over by themselves. Holes on separate anions were mostly tried only with parallel spins, so their net spin is undecided.", "known_error": "Against 60 measured levels of pairs, most of them in Si and none a deep one in an oxide, this method's HSE06 missed by 0.09 eV on average and by at most 0.42, so close levels or spins may be in the wrong order, and 14 of the 60 came out metastable or at or beyond a band's edge. Against 18 measured binding energies HSE06 missed by 0.21 eV on average and by at most 0.74, nearly always binding too strongly. Other functionals' values weren't checked against measurements. Levels in wide-gap oxides and nitrides are probably less sure, since they move with the share of exact exchange. The large cell moved about 95% of r²SCAN's levels and bindings by 0.09 eV or less, though it tends to move a layered host's further. Searching 61 defects again, with three times the random moves, found a lower state in HSE06 for 5 of them, by 0.2 to 0.5 eV, and at 7 of 183 stable charges.", "definitions": "The two parts are nearest neighbours of their kinds of site, and an interstitial lies beside its partner or on an atom beside it. A binding energy is the separate parts' energy less the pair's, so it's positive where they attract. At a fixed charge the parts share it in the cheapest way that their counted states allow, which may leave a hole (h⁺) or an electron (e⁻) to the crystal. At a given Fermi level each has its own stable charge, and electrons come and go at that level. A neutral defect is the lowest of its neutral state and its charged ones with their carriers given to the crystal, at the band's edge or self-trapped. Each charge has the lowest sites, shape and spin that were found for it, so a level may join states on unlike sites. Levels are thermodynamic. Stable charges, structures and unlabelled values are HSE06's. A level at or just beyond an edge is of a localised state, and may lie inside the real gap, above all where HSE06's is too narrow. Another functional's values are for the same charges, from its own valence band, and may lie outside its own gap. They're left out where no such state was obtained in it, or its lowest isn't counted. A state isn't counted if a carrier has over 30% of its weight spread on the far half of the atoms, so shallow, hydrogen-like levels are missing, and such a donor or acceptor shows as charged across the gap. Nor is one in which the host breaks down at an extreme charge, by joining its anions with more holes than the parts bring or by further atoms leaving their sites, though most that have a milder charge's shape do count, as do most pairs with v_O at +2. Such states weren't searched in full. A state's energy is its cell's less the perfect cell's, with its electrons exchanged at the valence band's top and no reservoir for its atoms. Its nearest atoms are in Å from its middle. An atom's moment is the spin in its share of the cell, which can be a neighbour's dangling bond's. A small v is a vacancy.", "notes_with_values_in_HSE06_unless_they_name_another_method": ["Some of these results are doubtful; see the notes after them."], "band_gap_eV": {"HSE06": 6.54, "PBE0": 7.28, "r2SCAN": 5.68}, "binding_energies": {"at_fixed_charge": [{"reaction": "N_O(+3) + v_O(+2) → N_O–v_O(+5)", "binding_eV": {"HSE06": -1.02, "PBE0": -1.02, "r2SCAN": -1.02, "r2SCAN_in_the_large_cell": -0.96}}, {"reaction": "N_O(0) + v_O(+2) → N_O–v_O(+2)", "binding_eV": {"HSE06": 0.27, "PBE0": 0.27, "r2SCAN": 0.29, "r2SCAN_in_the_large_cell": 0.28}}, {"reaction": "N_O(-1) + v_O(+2) → N_O–v_O(+1)", "binding_eV": {"HSE06": 1.21, "PBE0": 1.21, "r2SCAN": 1.25, "r2SCAN_in_the_large_cell": 1.19}}, {"reaction": "N_O(-1) + v_O(+1) → N_O–v_O(0)", "binding_eV": {"HSE06": 0.61, "PBE0": 0.61, "r2SCAN": 0.63, "r2SCAN_in_the_large_cell": 0.61}}, {"reaction": "N_O(-1) + v_O(0) → N_O–v_O(-1)", "binding_eV": {"HSE06": 0.06, "PBE0": 0.06, "r2SCAN": 0.06, "r2SCAN_in_the_large_cell": 0.06}}], "by_fermi_level_in_HSE06": [{"fermi_level": "the valence band's top", "reaction": "N_O(+4) + v_O(+2) + e⁻ → N_O–v_O(+5)", "binding_eV": {"HSE06": -1.23}}, {"fermi_level": "mid-gap", "reaction": "N_O(-1) + v_O(+1) → N_O–v_O(0)", "binding_eV": {"HSE06": 0.61}}, {"fermi_level": "the conduction band's bottom", "reaction": "N_O(-1) + v_O(0) → N_O–v_O(-1)", "binding_eV": {"HSE06": 0.06}}], "between_neutral_defects_in_HSE06": {"binding_eV": {"HSE06": 1.94}, "with_their_carriers_in_the_crystal": []}, "further_apart_in_r2SCAN": {"charge": 1, "about": "Some pairings beyond nearest neighbours, on the nearest pair's kinds of site, each relaxed once at its spin, with no search. A negative energy means that it's bound more strongly.", "pairings": [{"sites_apart_Å": 4.21, "energy_above_the_nearest_pair_eV": {"r2SCAN": 0.44}}]}}, "stable_charges_in_HSE06": [5, 2, 1, 0, -1], "charge_transition_levels": [{"transition": "(+5/+2)", "above_valence_band_eV": {"HSE06": 0.12, "PBE0": 0.49, "r2SCAN": -0.82, "r2SCAN_in_the_large_cell": -0.77}, "below_conduction_band_in_HSE06_eV": 6.42}, {"transition": "(+2/+1)", "above_valence_band_eV": {"HSE06": 1.51, "PBE0": 1.9, "r2SCAN": 0.81, "r2SCAN_in_the_large_cell": 0.85}, "below_conduction_band_in_HSE06_eV": 5.03}, {"transition": "(+1/0)", "above_valence_band_eV": {"HSE06": 3.16, "PBE0": 3.53, "r2SCAN": 2.37, "r2SCAN_in_the_large_cell": 2.38}, "below_conduction_band_in_HSE06_eV": 3.38}, {"transition": "(0/-1)", "above_valence_band_eV": {"HSE06": 4.33, "PBE0": 4.7, "r2SCAN": 3.66, "r2SCAN_in_the_large_cell": 3.64}, "below_conduction_band_in_HSE06_eV": 2.21}], "levels_of_metastable_charges_between": [{"transition": "(+5/+4)", "above_valence_band_eV": {"HSE06": 0.16, "r2SCAN": -0.88}, "below_conduction_band_in_HSE06_eV": 6.38}, {"transition": "(+4/+3)", "above_valence_band_eV": {"HSE06": 0.09, "r2SCAN": -1.07}, "below_conduction_band_in_HSE06_eV": 6.46}, {"transition": "(+3/+2)", "above_valence_band_eV": {"HSE06": 0.11, "PBE0": 0.49, "r2SCAN": -0.51, "r2SCAN_in_the_large_cell": -0.46}, "below_conduction_band_in_HSE06_eV": 6.43}], "parts_alone": {"N_O": {"stable_charges_in_HSE06": [4, 3, 1, 0, -1], "charge_transition_levels": [{"transition": "(+4/+3)", "above_valence_band_eV": {"HSE06": 0.21, "PBE0": 0.58, "r2SCAN": -0.62, "r2SCAN_in_the_large_cell": -0.57}, "below_conduction_band_in_HSE06_eV": 6.33}, {"transition": "(+3/+1)", "above_valence_band_eV": {"HSE06": 0.29, "PBE0": 0.66, "r2SCAN": -0.79, "r2SCAN_in_the_large_cell": -0.75}, "below_conduction_band_in_HSE06_eV": 6.25}, {"transition": "(+1/0)", "above_valence_band_eV": {"HSE06": 1.07, "PBE0": 1.45, "r2SCAN": 0.42, "r2SCAN_in_the_large_cell": 0.43}, "below_conduction_band_in_HSE06_eV": 5.47}, {"transition": "(0/-1)", "above_valence_band_eV": {"HSE06": 2.45, "PBE0": 2.84, "r2SCAN": 1.77, "r2SCAN_in_the_large_cell": 1.76}, "below_conduction_band_in_HSE06_eV": 4.1}], "levels_of_metastable_charges_between": [{"transition": "(+3/+2)", "above_valence_band_eV": {"HSE06": 0.45, "PBE0": 0.82, "r2SCAN": -0.57, "r2SCAN_in_the_large_cell": -0.53}, "below_conduction_band_in_HSE06_eV": 6.09}, {"transition": "(+2/+1)", "above_valence_band_eV": {"HSE06": 0.12, "PBE0": 0.5, "r2SCAN": -1.01, "r2SCAN_in_the_large_cell": -0.98}, "below_conduction_band_in_HSE06_eV": 6.42}]}, "v_O": {"stable_charges_in_HSE06": [2, 1, 0], "charge_transition_levels": [{"transition": "(+2/+1)", "above_valence_band_eV": {"HSE06": 2.56, "PBE0": 2.93, "r2SCAN": 1.76, "r2SCAN_in_the_large_cell": 1.79}, "below_conduction_band_in_HSE06_eV": 3.98}, {"transition": "(+1/0)", "above_valence_band_eV": {"HSE06": 3.78, "PBE0": 4.15, "r2SCAN": 3.08, "r2SCAN_in_the_large_cell": 3.1}, "below_conduction_band_in_HSE06_eV": 2.76}]}}, "states": [{"method": "HSE06", "charge": 6, "stable_for_fermi_levels_eV": null, "net_spin_μB": 1, "structure": "One N lies between the sites, with 2 O at 1.36 Å and 4 Mg at 1.96 to 2.43 Å. A 6-fold site of O is empty, 1.58 Å from the N. A 6-fold site of O is empty, 4.42 Å from the N. The two empty sites are 2.97 Å apart. Its largest moments, in μB, are 0.55 on N, 0.16 on O and 0.16 on O.", "energy_eV": {"HSE06": 752.889}, "of_which_Kumagai_Oba_correction_eV": 5.868}, {"method": "HSE06", "charge": 5, "stable_for_fermi_levels_eV": [0.0, 0.12], "net_spin_μB": 0, "structure": "One N lies between the sites, with 2 O at 1.47 Å and 4 Mg at 2.12 to 2.15 Å. A 6-fold site of O is empty, 1.81 Å from the N. A 6-fold site of O is empty, 1.81 Å from the N. The two empty sites are 2.97 Å apart.", "energy_eV": {"HSE06": 751.65}, "of_which_Kumagai_Oba_correction_eV": 4.144, "nearest_atoms": ["N 0.69 0.00 0.00", "O 1.56 -0.83 0.83", "O 1.57 0.83 -0.83", "Mg -0.47 1.26 -1.25", "Mg -0.47 -1.26 1.25", "Mg 1.98 -1.22 -1.21", "Mg 1.98 1.22 1.21", "Mg -2.64 1.06 1.05", "Mg -2.64 -1.06 -1.06", "Mg -0.35 1.07 3.36", "Mg -0.35 -1.07 -3.36", "Mg -0.35 -3.37 -1.07", "Mg -0.35 3.37 1.07", "O -2.38 1.04 3.09", "O -2.38 -1.00 0.99", "O -2.38 -1.04 -3.09", "O -2.38 1.00 -1.00", "O -2.39 -3.10 -1.04", "O -2.39 3.10 1.03", "O -0.34 3.11 3.11", "O -0.33 -3.11 -3.11", "O 1.71 1.05 3.14", "O 1.71 -1.04 -3.14", "O 1.71 3.14 1.04", "O 1.71 -3.14 -1.04", "O -0.33 -1.00 3.15"]}, {"method": "HSE06", "charge": 4, "stable_for_fermi_levels_eV": null, "net_spin_μB": 1, "structure": "One N lies between the sites, with 1 O at 1.43 Å and 4 Mg at 1.95 to 2.19 Å. A 6-fold site of O is empty, 1.72 Å from the N. A 6-fold site of O is empty, 1.73 Å from the N. The two empty sites are 2.97 Å apart. Its largest moments, in μB, are 0.60 on N, 0.20 on O and 0.13 on O.", "energy_eV": {"HSE06": 751.809}, "of_which_Kumagai_Oba_correction_eV": 2.6}, {"method": "HSE06", "charge": 3, "stable_for_fermi_levels_eV": null, "net_spin_μB": 2, "structure": "One N lies on a 6-fold site of O, with 6 Mg at 2.16 to 2.32 Å. A 6-fold site of O is empty, 2.83 Å from the N. Its largest moments, in μB, are 1.51 on N.", "energy_eV": {"HSE06": 751.895}, "of_which_Kumagai_Oba_correction_eV": 1.462}, {"method": "HSE06", "charge": 2, "stable_for_fermi_levels_eV": [0.12, 1.51], "net_spin_μB": 1, "structure": "One N lies on a 6-fold site of O, with 6 Mg at 2.07 to 2.22 Å. A 6-fold site of O is empty, 2.85 Å from the N. Its largest moments, in μB, are 0.79 on N.", "energy_eV": {"HSE06": 752.009}, "of_which_Kumagai_Oba_correction_eV": 0.611, "nearest_atoms": ["N 1.01 -1.01 0.00", "Mg -1.05 -1.30 -0.01", "Mg 1.30 1.05 0.01", "Mg 1.10 -1.09 2.18", "Mg 1.09 -1.10 -2.18", "Mg 1.10 -3.23 0.00", "Mg 3.23 -1.10 0.00", "Mg -1.00 1.00 -2.30", "Mg -1.00 1.00 2.30", "Mg -3.31 1.01 0.00", "Mg -1.01 3.31 0.00", "O 1.05 1.00 -2.07", "O -1.00 -1.06 2.07", "O -3.05 1.00 2.04", "O -3.05 1.00 -2.05", "O -1.00 3.05 -2.05", "O -1.00 3.05 2.05", "O -3.06 3.06 0.00", "O -1.01 -1.06 -2.08", "O 1.05 1.01 2.08", "O 1.04 3.07 0.00", "O -3.07 -1.04 0.00"]}, {"method": "HSE06", "charge": 1, "stable_for_fermi_levels_eV": [1.51, 3.16], "net_spin_μB": 0, "structure": "One N lies on a 6-fold site of O, with 6 Mg at 2.03 to 2.14 Å. A 6-fold site of O is empty, 2.88 Å from the N.", "energy_eV": {"HSE06": 753.523}, "of_which_Kumagai_Oba_correction_eV": 0.123, "nearest_atoms": ["N 1.02 -1.02 0.00", "Mg -0.99 -1.27 0.00", "Mg 1.27 0.99 0.00", "Mg 1.08 -1.08 2.07", "Mg 1.08 -1.08 -2.07", "Mg 1.09 -3.16 0.00", "Mg 3.16 -1.09 0.00", "Mg -3.31 1.01 0.00", "Mg -1.01 3.31 0.00", "Mg -1.00 1.00 2.30", "Mg -1.00 1.00 -2.30", "O -3.06 3.07 0.00", "O -3.07 1.02 2.05", "O -3.06 1.02 -2.05", "O -1.02 3.07 2.05", "O -1.02 3.07 -2.05", "O 1.03 3.07 0.00", "O -3.07 -1.03 0.00"]}, {"method": "HSE06", "charge": 0, "stable_for_fermi_levels_eV": [3.16, 4.33], "net_spin_μB": 1, "structure": "One N lies on a 6-fold site of O, with 6 Mg at 2.04 to 2.09 Å. A 6-fold site of O is empty, 2.93 Å from the N. Its largest moments, in μB, are 0.14 on Mg, 0.14 on Mg, 0.12 on Mg, 0.12 on Mg, 0.10 on Mg and 0.10 on Mg.", "energy_eV": {"HSE06": 756.683}, "of_which_Kumagai_Oba_correction_eV": 0, "nearest_atoms": ["N 0.00 -1.04 1.04", "Mg 0.00 -1.18 -1.00", "Mg 0.00 1.00 1.17", "Mg -2.06 -1.06 1.06", "Mg 2.06 -1.06 1.06", "Mg 0.00 -3.13 1.07", "Mg 0.00 -1.07 3.13", "Mg 0.00 1.03 -3.23", "Mg 0.00 3.23 -1.03", "Mg -2.20 1.02 -1.03", "Mg 2.21 1.02 -1.02"]}, {"method": "HSE06", "charge": -1, "stable_for_fermi_levels_eV": [4.33, 6.54], "net_spin_μB": 0, "structure": "One N lies on a 6-fold site of O, with 6 Mg at 2.05 to 2.06 Å. A 6-fold site of O is empty, 2.97 Å from the N.", "energy_eV": {"HSE06": 761.012}, "of_which_Kumagai_Oba_correction_eV": 0.236, "nearest_atoms": ["N 0.00 -1.05 1.05", "Mg 0.00 -1.08 -1.00", "Mg 0.00 1.00 1.08", "Mg -2.05 -1.05 1.05", "Mg 2.06 -1.05 1.05", "Mg 0.00 -3.11 1.05", "Mg 0.00 -1.05 3.11", "Mg 0.00 3.15 -1.05", "Mg 0.00 1.05 -3.15", "Mg -2.11 1.04 -1.04", "Mg 2.12 1.04 -1.04"]}], "search": {"charges_tried": [-3, -2, -1, 0, 1, 2, 3, 4, 5, 6, 7], "r2SCAN_relaxations_in_the_small_cell": 489, "r2SCAN_relaxations_in_the_main_cell": 33, "HSE06_relaxations": 11}, "host_crystal": {"lattice": "relaxed in r²SCAN", "primitive_cell_Å": ["2.1022 -2.1022 0.0000", "-2.1022 0.0000 -2.1022", "2.1022 2.1022 0.0000"], "atoms_Å": ["Mg 0.0000 0.0000 0.0000", "O 2.1022 0.0000 0.0000"], "static_permittivity_in_r2SCAN_xx_yy_zz": [9.8, 9.8, 9.8], "supercells": {"small": {"atoms": 78, "nearest_image_Å": 9.9}, "main": {"atoms": 160, "nearest_image_Å": 12.6, "matrix": [[1, 4, 5], [-1, -2, 3], [3, -2, -1]], "k_point": [0.23, -0.23, -0.25]}, "large": {"atoms": 350, "nearest_image_Å": 16}}}, "notes_on_the_results": {"notes_with_values_in_HSE06_unless_they_name_another_method": ["N_O–v_O(+5) has a charge correction of 4.1 eV, so its energy is less sure.", "N_O–v_O(+5) fits a point charge poorly, so its correction may be off by 0.2 eV, by a rough estimate.", "N_O(+4) has a charge correction of 2.9 eV, so its energy is less sure."]}, "run_times": ["search of many r²SCAN relaxations, four at a time, in the small cell, 15 runs (77 to 78 atoms): 364 to 994 s each on 16 vCPUs (AMD EPYC).", "r²SCAN relaxation, in the main cell, 35 runs: 33 to 287 s each on 8 vCPUs (AMD EPYC, Intel Xeon).", "HSE06 band edges, in the primitive cell (2 atoms): 10 s on 32 vCPUs (AMD EPYC).", "r²SCAN band edges, in the primitive cell, 2 runs (2 atoms): 6 to 21 s each on 32 vCPUs (AMD EPYC).", "HSE06 relaxation, in the main cell, 12 runs: 5 to 17 s each on one H100.", "r²SCAN relaxation, in the large cell, 7 runs: 5 to 15 s each on one H100.", "PBE0 relaxation, in the main cell, 7 runs: 5 to 10 s each on one H100.", "PBE0 band edges, in the primitive cell (2 atoms): 7 s on 32 vCPUs (AMD EPYC)."]}